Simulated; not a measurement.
{"subject": "A step of wet etching: the In–P bond of In(OH)₂(H₂O)–PH₂, attacked in water by H₂O₂, as an oxidant, with 4 further water molecules", "context": "The cluster is a free molecule that stands for one site of InP, with no lattice to hold it. A metal starts with at most four neighbours here, fewer than it has in many solids, and so may react far more easily than its film. Its levels include its uptake of water, which is taken to be fast, so they aren't like for like with a nonmetal's. It can take up only the case's own few waters, which it shares with any second metal, so it may still have too few. The etchant is met in peroxide baths. Clusters and etchants are crossed systematically, so this needn't be a workable etch, and one step's rate isn't a film's etch rate.", "cluster_smiles": "[OH][In:1]([OH])(<-[OH2])[PH2:2]", "etchant_smiles": "[OH:3][OH:4]", "numbered_atoms": "1 is the centre, 2 leaves it, and 3 or an atom like it attacks, and parts from 4. Protons on N, O, S and halogens are free to move, so the names are of the starting forms.", "total_charge": 0, "method": {"search": "A learned potential (OrbMol-v2), with a correction for the solvent that we fitted to DFT, searched at random for the complexes, intermediates and saddles, with protons passing directly or by way of the other molecules. It kept only paths on which the named etchant breaks the named bond, though a water may bind the centre too, and which leave the cluster's other bonds whole. So an attack by another of the molecules, on another bond or on a capping group may be faster. Most of that search ran on a quicker network that we taught to copy the potential, which then refined the lowest. A second search tried more of the waters on each metal, and other ways of sharing them and their protons, at the minima and saddles of the likelier paths, and a third did so again at those that then seemed to decide the barrier. DFT converged those that seemed clearly lower, and ωB97M-V chose among them. B3LYP-D4 binds each of a metal's ligands about 10 kJ/mol more weakly than ωB97M-V. That, and its liking for H₃O⁺, were then allowed for in choosing those forms, the paths and the side wells. A further search sought only a 1,2-shift, in which the oxidant's O binds one end of the bond, and the other end moves on to it as the oxidant splits. All structures are closed shells, so no path by way of radicals, or of the solid's own electrons and holes, was searched.", "structures_and_vibrations": "B3LYP-D4 in PySCF, in a C-PCM continuum of water with SMD's radii (but at least 2 Å for metals), then converged the lowest candidates, followed each saddle downhill to both its ends by relaxations in short steps, and gave the vibrations, by differences of its forces. Its basis is def2-SVP on H to F, and def2-TZVP on heavier atoms without the main groups' f functions, with diffuse functions on N, chalcogens and halogens. Every structure, vibration and energy here is from DFT or beyond. ", "energies": "Final energies are single points by PySCF, in the def2-TZVPD basis with density fitting, in SMD's continuum of water at 25 °C, with SMD18's radii for Br and I and at least 2 Å for each metal. Elements past Kr have def2's scalar-relativistic core potentials, and there is no other relativity, no spin–orbit coupling and no counterpoise correction. The second continuum is C-PCM, with 1.2 times the van der Waals radii (1.32 Å for H, and at least 2.4 Å for metals) and no surface tensions. The values in a vacuum are on the same structures. There most ions with two or more negative charges don't bind their last electrons, which only the basis holds in. CCSD(T) is a composite estimate of its basis limit in a vacuum, with ωB97M-V's solvation energy added: Hartree–Fock in quadruple zeta, MP2's correlation extrapolated from triple and quadruple zeta (both by PySCF), and Psi4's DLPNO-CCSD(T) less its local MP2 in triple zeta, with its normal cut-offs, but for a tight one on pairs and looser ones on triples. The bases are jun-cc-pV(n+d)Z for H, B to F and Al to Cl, cc-pwCVnZ for the d block, and aug-cc-pwCVnZ less its highest diffuse shell for the heavier p block, with core potentials from Cu on. The d block's outer cores and the heavier p block's d shells are correlated, and other cores are frozen. On 14 small reactions of ours, the local approximation was 0.014 eV (0.6% of their mean size) from canonical CCSD(T) on average, and at most 0.04 eV (3%), and bound every complex a little too weakly.", "charges_and_bond_orders": "Charges, Wiberg's bond orders (both in intrinsic atomic orbitals) and frontier levels are ωB97M-V's in SMD. Atoms are numbered by their lines in that point's own structure, and angles are in degrees.", "free_energies": "A free energy adds to each method's energy the zero-point and thermal terms of a rigid rotor and harmonic oscillator, with Grimme's free-rotor entropy for soft modes, at 1 mol/L. Each state is the lowest arrangement that was found for it, with no symmetry number or entropy of conformers, so values are for one bond. Changes of conformer and of hydrogen bonds, the moves of protons away from an intermediate's centre or within the reactants' and products' complexes, and a metal's uptake of water are all taken to be fast.", "barriers_and_rates": "The barrier is the largest rise in free energy along the path, from the separate reactants, their complex, or any intermediate that is reached before that rise's top. B3LYP-D4, with estimated thermal terms, judges which minima off the path are so reached. But where such a minimum seemed deep enough to raise the barrier, and its way in lay within about 30 kJ/mol of that top, ωB97M-V at 25 °C settles it for all methods. Every method's barrier is along the path that is lowest by ωB97M-V, which needn't be its own lowest. Rates are Eyring's, with no tunnelling or recrossing. The continuum is that of pure water at 25 °C at every temperature, which is a rough stand-in for a hot or concentrated bath, and its own entropy is counted in the energy. Bringing molecules together costs a gas's entropy here, so a barrier from the separate reactants probably grows too fast with temperature, by roughly 15 kJ/mol in 100 K, and these rates give no reliable activation energy."}, "known_errors": "These calculations missed their check against measurements, in every method. On 31 measured rates of molecules in water, ωB97M-V's barriers are 13 kJ/mol (17%) off on average, which is over a hundredfold in rate. It orders 49 of 53 clearly different pairs of molecules' rates rightly, but its differences are about as far off as the measured ones are large. Against 19 etch rates of Si, Ge and their compounds, each taken as one site's barrier, it's 27 kJ/mol (30%) off, and orders only 16 of 21 clear pairs rightly, so it doesn't predict selectivities. Its 22 activation energies are 30 kJ/mol (51%) too low on average. No molecule tested an oxidation, fluoride's attack on Si, or any bond of Si or Ge but Si–O, and nothing tested HfO₂, ZrO₂, a low-k film or any III–V compound but AlN. For metals, ωB97M-V's barriers are 15 kJ/mol (29%) too low on average for eight exchanges on dissolved Al and Ga. Against nine etch rates of metals' oxides they are 44 (54%) too low, and order only 8 of 14 clear pairs rightly. In our oxidations by peroxides, ωB97M-V is on average 14 kJ/mol (about 12% of the barrier) above CCSD(T) at 100 highest saddles whose O–O is over 1.7 Å, by up to 49, but on average level with it at 292 shorter ones. So a barrier with a long O–O is probably too high, and its choice between two mechanisms with unlike O–O lengths is unreliable. The products' complex is the lowest oxidised form that was found, which may lie further steps beyond the last saddle. In our own tests, three new searches in place of the one, with an earlier and less thorough way of following them up, moved 102 barriers by 4 kJ/mol (6%) on average, 13 of them by over 10, and by at most 26. Converging and vibrating the structures again in a triple-zeta basis on every atom moved 21 smaller cases' barriers by 1.2 kJ/mol (1.4%) on average, and by at most 4. The forces leave out the grid's response. Adding it, on a finer grid, moved 34 structures' free energies by 0.3 kJ/mol on average (0.4% of a typical barrier), and by at most 3.", "separate_reactants": {"about": "The zero of every level is the cluster alone at 1 mol/L, and the etchant together with its waters at 1 mol/L, each in the continuum. Its metal has taken up no more water there, so the other levels include any that it then binds.", "cluster": {"centre": "In2", "centre's_charge": 1.38, "centre's_neighbours": [{"atoms": "In2–P5", "group": "PH₂, which leaves", "length_ang": 2.504, "bond_order": 0.9, "charge": -0.27}, {"atoms": "In2–O1", "group": "OH", "length_ang": 2.073, "bond_order": 0.56, "charge": -1.01, "hydrogen_bonds_accepted": 0, "angle_from_the_leaving_atom": 126}, {"atoms": "In2–O3", "group": "OH", "length_ang": 2.071, "bond_order": 0.56, "charge": -1.01, "hydrogen_bonds_accepted": 0, "angle_from_the_leaving_atom": 129}, {"atoms": "In2–O4", "group": "OH₂", "length_ang": 2.327, "bond_order": 0.24, "charge": -0.73, "hydrogen_bonds_accepted": 0, "angle_from_the_leaving_atom": 102}], "highest_filled_eV": -9.118, "lowest_empty_eV": 0.24}, "etchant_with_its_waters": {"molecules": "H₂O₂ + 4 H₂O", "highest_filled_eV": -10.653}}, "mechanism": "oxidation in several steps", "lowest_path_found": [{"point": "the reactants' complex", "molecules": "InH₈PO₄ + H₂O₂ + 3 H₂O", "free_energy_at_25_C_kJ_per_mol": {"ωB97M-V": -15.3, "PBE0-D3(BJ)": -18.4, "r²SCAN-D4": -27.9, "LC-ωPBE-D3(BJ)": -13.6, "ωB97M-V in C-PCM": -31.3}, "energy_without_thermal_terms_by_ωB97M-V_kJ_per_mol": -89.7, "centre": "In2", "centre's_charge": 1.34, "centre's_neighbours": [{"atoms": "In2–P5", "group": "PH₂, which leaves", "length_ang": 2.507, "bond_order": 0.92, "charge": -0.27}, {"atoms": "In2–O1", "group": "OH", "length_ang": 2.116, "bond_order": 0.46, "charge": -0.89, "hydrogen_bonds_accepted": 2, "angle_from_the_leaving_atom": 127}, {"atoms": "In2–O3", "group": "OH", "length_ang": 2.12, "bond_order": 0.46, "charge": -0.89, "hydrogen_bonds_accepted": 2, "angle_from_the_leaving_atom": 124}, {"atoms": "In2–O4", "group": "OH₂", "length_ang": 2.353, "bond_order": 0.25, "charge": -0.76, "hydrogen_bonds_accepted": 0, "angle_from_the_leaving_atom": 101}, {"atoms": "In2–O9", "group": "OH₂", "length_ang": 2.419, "bond_order": 0.21, "charge": -0.75, "hydrogen_bonds_accepted": 0, "angle_from_the_leaving_atom": 99}], "imaginary_modes_counted_as_real_per_cm": ["20i"]}, {"point": "saddle 1", "what": "Between the two ends of its descents, P5–O7 forms, O6–O7 breaks, H19 moves from O7 to O8 and H20 moves from O8 to O6.", "unstable_mode_per_cm": "533i", "that_mode_mostly_changes": ["O6–O7", "P5–O7"], "free_energy_at_25_C_kJ_per_mol": {"ωB97M-V": 102.3, "PBE0-D3(BJ)": 78.5, "r²SCAN-D4": 40.3, "LC-ωPBE-D3(BJ)": 118.8, "ωB97M-V in C-PCM": 90.5}, "energy_without_thermal_terms_by_ωB97M-V_kJ_per_mol": 48.2, "centre": "In2", "centre's_charge": 1.36, "centre's_neighbours": [{"atoms": "In2–P5", "group": "PH₂(O), which leaves", "length_ang": 2.524, "bond_order": 0.81, "charge": -0.07}, {"atoms": "In2–O1", "group": "OH", "length_ang": 2.09, "bond_order": 0.52, "charge": -0.94, "hydrogen_bonds_accepted": 1, "angle_from_the_leaving_atom": 129}, {"atoms": "In2–O3", "group": "OH", "length_ang": 2.095, "bond_order": 0.5, "charge": -0.95, "hydrogen_bonds_accepted": 1, "angle_from_the_leaving_atom": 120}, {"atoms": "In2–O4", "group": "OH₂", "length_ang": 2.373, "bond_order": 0.23, "charge": -0.75, "hydrogen_bonds_accepted": 0, "angle_from_the_leaving_atom": 89}, {"atoms": "In2–O11", "group": "OH₂", "length_ang": 2.368, "bond_order": 0.24, "charge": -0.75, "hydrogen_bonds_accepted": 0, "angle_from_the_leaving_atom": 98}], "other_changing_bonds": [{"atoms": "P5–O7", "length_ang": 2.322, "bond_order": 0.31}, {"atoms": "O6–O7", "length_ang": 1.748, "bond_order": 0.7}]}, {"point": "intermediate 1", "what": "an intermediate with the bond whole, and no new group other than water on the metal, after the oxidant has split", "molecules": "InH₈PO₅ + 4 H₂O", "free_energy_at_25_C_kJ_per_mol": {"ωB97M-V": -332.6, "PBE0-D3(BJ)": -337.0, "r²SCAN-D4": -347.4, "LC-ωPBE-D3(BJ)": -348.4, "ωB97M-V in C-PCM": -341.7}, "energy_without_thermal_terms_by_ωB97M-V_kJ_per_mol": -405.5, "centre": "In2", "centre's_charge": 1.37, "centre's_neighbours": [{"atoms": "In2–P5", "group": "PH₂(O), which leaves", "length_ang": 2.561, "bond_order": 0.68, "charge": 0.85}, {"atoms": "In2–O1", "group": "OH", "length_ang": 2.09, "bond_order": 0.51, "charge": -0.94, "hydrogen_bonds_accepted": 1, "angle_from_the_leaving_atom": 124}, {"atoms": "In2–O3", "group": "OH", "length_ang": 2.068, "bond_order": 0.58, "charge": -1.0, "hydrogen_bonds_accepted": 0, "angle_from_the_leaving_atom": 124}, {"atoms": "In2–O4", "group": "OH₂", "length_ang": 2.337, "bond_order": 0.24, "charge": -0.75, "hydrogen_bonds_accepted": 0, "angle_from_the_leaving_atom": 92}, {"atoms": "In2–O8", "group": "OH₂", "length_ang": 2.345, "bond_order": 0.25, "charge": -0.75, "hydrogen_bonds_accepted": 0, "angle_from_the_leaving_atom": 90}], "imaginary_modes_counted_as_real_per_cm": ["53i"]}, {"point": "saddle 2", "what": "Between the two ends of its descents, H18 moves from O3 to O6 and H19 moves from O6 to O7.", "unstable_mode_per_cm": "767i", "that_mode_mostly_changes": ["O7–H19", "O6–H19"], "free_energy_at_25_C_kJ_per_mol": {"ωB97M-V": -301.5, "PBE0-D3(BJ)": -301.9, "r²SCAN-D4": -323.7, "LC-ωPBE-D3(BJ)": -317.3, "ωB97M-V in C-PCM": -319.1}, "energy_without_thermal_terms_by_ωB97M-V_kJ_per_mol": -357.7, "centre": "In2", "centre's_charge": 1.4, "centre's_neighbours": [{"atoms": "In2–P5", "group": "PH₂(O), which leaves", "length_ang": 2.664, "bond_order": 0.54, "charge": 0.76}, {"atoms": "In2–O1", "group": "OH₂", "length_ang": 2.38, "bond_order": 0.21, "charge": -0.72, "hydrogen_bonds_accepted": 0, "angle_from_the_leaving_atom": 167}, {"atoms": "In2–O3", "group": "OH", "length_ang": 2.141, "bond_order": 0.44, "charge": -0.94, "hydrogen_bonds_accepted": 1, "angle_from_the_leaving_atom": 97}, {"atoms": "In2–O4", "group": "OH", "length_ang": 2.134, "bond_order": 0.46, "charge": -0.95, "hydrogen_bonds_accepted": 1, "angle_from_the_leaving_atom": 101}, {"atoms": "In2–O8", "group": "OH₂", "length_ang": 2.385, "bond_order": 0.23, "charge": -0.75, "hydrogen_bonds_accepted": 0, "angle_from_the_leaving_atom": 87}, {"atoms": "In2–O10", "group": "OH", "length_ang": 2.138, "bond_order": 0.46, "charge": -0.95, "hydrogen_bonds_accepted": 1, "angle_from_the_leaving_atom": 95}], "other_changing_bonds": [{"atoms": "O3–H18", "length_ang": 1.507, "bond_order": 0.21}, {"atoms": "O6–H18", "length_ang": 1.041, "bond_order": 0.64}, {"atoms": "O6–H19", "length_ang": 1.21, "bond_order": 0.42}, {"atoms": "O7–H19", "length_ang": 1.208, "bond_order": 0.43}]}, {"point": "intermediate 2", "what": "an intermediate with the bond whole, and no new group other than water on the metal, after the oxidant has split", "molecules": "InH₈PO₅ + 4 H₂O", "free_energy_at_25_C_kJ_per_mol": {"ωB97M-V": -303.8, "PBE0-D3(BJ)": -305.8, "r²SCAN-D4": -316.6, "LC-ωPBE-D3(BJ)": -318.4, "ωB97M-V in C-PCM": -322.2}, "energy_without_thermal_terms_by_ωB97M-V_kJ_per_mol": -374.1, "centre": "In2", "centre's_charge": 1.45, "centre's_neighbours": [{"atoms": "In2–P5", "group": "PH₂(O), which leaves", "length_ang": 2.709, "bond_order": 0.51, "charge": 0.75}, {"atoms": "In2–O1", "group": "OH", "length_ang": 2.088, "bond_order": 0.52, "charge": -0.94, "hydrogen_bonds_accepted": 1, "angle_from_the_leaving_atom": 91}, {"atoms": "In2–O3", "group": "OH", "length_ang": 2.09, "bond_order": 0.53, "charge": -0.94, "hydrogen_bonds_accepted": 1, "angle_from_the_leaving_atom": 95}, {"atoms": "In2–O4", "group": "OH", "length_ang": 2.116, "bond_order": 0.45, "charge": -0.9, "hydrogen_bonds_accepted": 2, "angle_from_the_leaving_atom": 94}, {"atoms": "In2–O10", "group": "OH₂", "length_ang": 2.327, "bond_order": 0.26, "charge": -0.76, "hydrogen_bonds_accepted": 0, "angle_from_the_leaving_atom": 177}]}, {"point": "saddle 3", "what": "Between the two ends of its descents, In2–P5 breaks.", "unstable_mode_per_cm": "40i", "that_mode_mostly_changes": ["In2–P5"], "free_energy_at_25_C_kJ_per_mol": {"ωB97M-V": -300.7, "PBE0-D3(BJ)": -286.4, "r²SCAN-D4": -303.0, "LC-ωPBE-D3(BJ)": -304.2, "ωB97M-V in C-PCM": -318.8}, "energy_without_thermal_terms_by_ωB97M-V_kJ_per_mol": -368.2, "centre": "In2", "centre's_charge": 1.53, "centre's_neighbours": [{"atoms": "In2–P5", "group": "PH₂(O), which leaves", "length_ang": 3.495, "bond_order": 0.16, "charge": 0.58}, {"atoms": "In2–O1", "group": "OH", "length_ang": 2.079, "bond_order": 0.53, "charge": -0.94, "hydrogen_bonds_accepted": 1, "angle_from_the_leaving_atom": 80}, {"atoms": "In2–O3", "group": "OH", "length_ang": 2.091, "bond_order": 0.52, "charge": -0.95, "hydrogen_bonds_accepted": 1, "angle_from_the_leaving_atom": 169}, {"atoms": "In2–O4", "group": "OH₂", "length_ang": 2.326, "bond_order": 0.26, "charge": -0.74, "hydrogen_bonds_accepted": 0, "angle_from_the_leaving_atom": 78}, {"atoms": "In2–O8", "group": "OH", "length_ang": 2.106, "bond_order": 0.46, "charge": -0.89, "hydrogen_bonds_accepted": 2, "angle_from_the_leaving_atom": 66}, {"atoms": "In2–O10", "group": "OH₂", "length_ang": 2.267, "bond_order": 0.3, "charge": -0.75, "hydrogen_bonds_accepted": 0, "angle_from_the_leaving_atom": 90}]}, {"point": "the products' complex", "molecules": "InH₆PO₄ + 5 H₂O", "free_energy_at_25_C_kJ_per_mol": {"ωB97M-V": -423.6, "PBE0-D3(BJ)": -435.6, "r²SCAN-D4": -433.3, "LC-ωPBE-D3(BJ)": -410.5, "ωB97M-V in C-PCM": -442.1}, "energy_without_thermal_terms_by_ωB97M-V_kJ_per_mol": -497.6, "centre": "In2", "centre's_charge": 0.62, "centre's_neighbours": [{"atoms": "In2–P5", "group": "PH₂(O)(O), which leaves", "length_ang": 3.703, "bond_order": 0, "charge": 1.65}, {"atoms": "In2–O1", "group": "OH₂", "length_ang": 2.637, "bond_order": 0.18, "charge": -0.75, "hydrogen_bonds_accepted": 1}, {"atoms": "In2–O3", "group": "OH₂", "length_ang": 2.606, "bond_order": 0.21, "charge": -0.78, "hydrogen_bonds_accepted": 0}, {"atoms": "In2–O6", "group": "O(P)", "length_ang": 2.55, "bond_order": 0.24, "charge": -1.02, "hydrogen_bonds_accepted": 1}]}], "barrier": {"at_25_C_kJ_per_mol": {"ωB97M-V": 117.6, "PBE0-D3(BJ)": 97.3, "r²SCAN-D4": 68.2, "LC-ωPBE-D3(BJ)": 135.7, "ωB97M-V in C-PCM": 121.8}, "range_over_the_methods_kJ_per_mol": 67.5, "that_range_as_percent_of_ωB97M-V's_barrier": 57, "by_ωB97M-V_it_runs": "from the reactants' complex to saddle 1", "its_parts_by_ωB97M-V_kJ_per_mol": {"energy_in_a_vacuum": 162.8, "the_continuum": -24.8, "zero_point_energy": -14.9, "thermal_enthalpy": 4.2, "minus_T_times_entropy": -9.6}, "the_same_rise_by_the_structures'_B3LYP-D4_kJ_per_mol": 86.5}, "rates": [{"celsius": 25, "barrier_by_ωB97M-V_kJ_per_mol": 117.6, "log10_of_the_rate_per_second_with_1_mol_per_L_of_etchant": {"ωB97M-V": -7.8, "PBE0-D3(BJ)": -4.3, "r²SCAN-D4": 0.8, "LC-ωPBE-D3(BJ)": -11.0, "ωB97M-V in C-PCM": -8.5}}, {"celsius": 80, "barrier_by_ωB97M-V_kJ_per_mol": 117.2, "log10_of_the_rate_per_second_with_1_mol_per_L_of_etchant": {"ωB97M-V": -4.5, "PBE0-D3(BJ)": -1.6, "r²SCAN-D4": 3.0, "LC-ωPBE-D3(BJ)": -7.3, "ωB97M-V in C-PCM": -4.9}}], "another_path": {"mechanism": "oxidation in several steps", "points": ["the reactants' complex", {"point": "saddle 4", "what": "Between the two ends of its descents, P5–O7 forms, O6–O7 breaks, H15 moves from O4 to O10 and H24 moves from O10 to O6.", "unstable_mode_per_cm": "544i", "that_mode_mostly_changes": ["O6–O7", "P5–O7"], "free_energy_at_25_C_kJ_per_mol": {"ωB97M-V": 105.6, "PBE0-D3(BJ)": 82.2, "r²SCAN-D4": 41.1, "LC-ωPBE-D3(BJ)": 122.3, "ωB97M-V in C-PCM": 94.9}, "energy_without_thermal_terms_by_ωB97M-V_kJ_per_mol": 51.9, "centre": "In2", "centre's_charge": 1.38, "centre's_neighbours": [{"atoms": "In2–P5", "group": "PH₂(O), which leaves", "length_ang": 2.52, "bond_order": 0.8, "charge": -0.1}, {"atoms": "In2–O1", "group": "OH", "length_ang": 2.085, "bond_order": 0.53, "charge": -0.94, "hydrogen_bonds_accepted": 1, "angle_from_the_leaving_atom": 135}, {"atoms": "In2–O3", "group": "OH", "length_ang": 2.095, "bond_order": 0.49, "charge": -0.96, "hydrogen_bonds_accepted": 1, "angle_from_the_leaving_atom": 110}, {"atoms": "In2–O4", "group": "OH₂", "length_ang": 2.352, "bond_order": 0.24, "charge": -0.75, "hydrogen_bonds_accepted": 0, "angle_from_the_leaving_atom": 93}, {"atoms": "In2–O8", "group": "OH₂", "length_ang": 2.371, "bond_order": 0.24, "charge": -0.75, "hydrogen_bonds_accepted": 0, "angle_from_the_leaving_atom": 97}], "other_changing_bonds": [{"atoms": "P5–O7", "length_ang": 2.34, "bond_order": 0.31}, {"atoms": "O6–O7", "length_ang": 1.756, "bond_order": 0.7}]}, "intermediate 2", "saddle 3", "the products' complex"], "barrier_at_25_C_kJ_per_mol": {"ωB97M-V": 120.9, "PBE0-D3(BJ)": 101.0, "r²SCAN-D4": 69.0, "LC-ωPBE-D3(BJ)": 139.2, "ωB97M-V in C-PCM": 126.3}}, "a_third_path": {"mechanism": "oxidation in several steps", "points": ["the reactants' complex", {"point": "saddle 5", "what": "Between the two ends of its descents, In2–O7 forms, H20 moves from O10 to O8 and H25 moves from O7 to O10.", "unstable_mode_per_cm": "542i", "that_mode_mostly_changes": ["O10–H20", "O8–H20"], "free_energy_at_25_C_kJ_per_mol": {"ωB97M-V": 20.2, "PBE0-D3(BJ)": 18.1, "r²SCAN-D4": -1.3, "LC-ωPBE-D3(BJ)": 21.6, "ωB97M-V in C-PCM": 3.5}, "energy_without_thermal_terms_by_ωB97M-V_kJ_per_mol": -40.8, "centre": "In2", "centre's_charge": 1.33, "centre's_neighbours": [{"atoms": "In2–P5", "group": "PH₂, which leaves", "length_ang": 2.534, "bond_order": 0.86, "charge": -0.31}, {"atoms": "In2–O1", "group": "OH", "length_ang": 2.133, "bond_order": 0.45, "charge": -0.95, "hydrogen_bonds_accepted": 1, "angle_from_the_leaving_atom": 116}, {"atoms": "In2–O3", "group": "OH₂", "length_ang": 2.312, "bond_order": 0.28, "charge": -0.75, "hydrogen_bonds_accepted": 0, "angle_from_the_leaving_atom": 96}, {"atoms": "In2–O4", "group": "OH₂", "length_ang": 2.358, "bond_order": 0.24, "charge": -0.74, "hydrogen_bonds_accepted": 0, "angle_from_the_leaving_atom": 99}, {"atoms": "In2–O7", "group": "OH(O)", "length_ang": 2.605, "bond_order": 0.16, "charge": -0.41, "hydrogen_bonds_accepted": 1, "angle_from_the_leaving_atom": 169}, {"atoms": "In2–O8", "group": "OH₂", "length_ang": 2.224, "bond_order": 0.35, "charge": -0.82, "hydrogen_bonds_accepted": 0, "angle_from_the_leaving_atom": 104}], "other_changing_bonds": [{"atoms": "O7–H25", "length_ang": 1.037, "bond_order": 0.63}, {"atoms": "O8–H20", "length_ang": 1.152, "bond_order": 0.48}, {"atoms": "O10–H20", "length_ang": 1.277, "bond_order": 0.37}, {"atoms": "O10–H25", "length_ang": 1.506, "bond_order": 0.21}]}, {"point": "intermediate 3", "what": "an intermediate with the bond whole, and a new group other than water on the metal", "molecules": "InH₆PO₄ + 5 H₂O", "free_energy_at_25_C_kJ_per_mol": {"ωB97M-V": -11.0, "PBE0-D3(BJ)": -19.7, "r²SCAN-D4": -24.3, "LC-ωPBE-D3(BJ)": -11.0, "ωB97M-V in C-PCM": -18.2}, "energy_without_thermal_terms_by_ωB97M-V_kJ_per_mol": -75.5, "centre": "In2", "centre's_charge": 1.34, "centre's_neighbours": [{"atoms": "In2–P5", "group": "PH₂, which leaves", "length_ang": 2.494, "bond_order": 0.96, "charge": -0.22}, {"atoms": "In2–O1", "group": "OH₂", "length_ang": 2.218, "bond_order": 0.33, "charge": -0.76, "hydrogen_bonds_accepted": 0, "angle_from_the_leaving_atom": 113}, {"atoms": "In2–O3", "group": "OH", "length_ang": 2.094, "bond_order": 0.51, "charge": -0.9, "hydrogen_bonds_accepted": 2, "angle_from_the_leaving_atom": 130}, {"atoms": "In2–O6", "group": "O(O)", "length_ang": 2.151, "bond_order": 0.41, "charge": -0.54, "hydrogen_bonds_accepted": 2, "angle_from_the_leaving_atom": 122}], "imaginary_modes_counted_as_real_per_cm": ["5i"]}, {"point": "saddle 6", "what": "Between the two ends of its descents, P5–O7 forms, In2–P5 breaks, O6–O7 breaks, H18 moves from O11 to O6 and H27 moves from O1 to O11.", "unstable_mode_per_cm": "506i", "that_mode_mostly_changes": ["O6–O7", "P5–O7"], "free_energy_at_25_C_kJ_per_mol": {"ωB97M-V": 117.0, "PBE0-D3(BJ)": 101.9, "r²SCAN-D4": 46.5, "LC-ωPBE-D3(BJ)": 147.8, "ωB97M-V in C-PCM": 104.1}, "energy_without_thermal_terms_by_ωB97M-V_kJ_per_mol": 47.7, "centre": "In2", "centre's_charge": 1.41, "centre's_neighbours": [{"atoms": "In2–P5", "group": "PH₂, which leaves", "length_ang": 2.662, "bond_order": 0.57, "charge": -0.19}, {"atoms": "In2–O1", "group": "OH₂", "length_ang": 2.298, "bond_order": 0.27, "charge": -0.74, "hydrogen_bonds_accepted": 0, "angle_from_the_leaving_atom": 160}, {"atoms": "In2–O3", "group": "OH", "length_ang": 2.087, "bond_order": 0.52, "charge": -0.94, "hydrogen_bonds_accepted": 1, "angle_from_the_leaving_atom": 111}, {"atoms": "In2–O4", "group": "OH₂", "length_ang": 2.352, "bond_order": 0.24, "charge": -0.74, "hydrogen_bonds_accepted": 0, "angle_from_the_leaving_atom": 95}, {"atoms": "In2–O7", "group": "O(O)", "length_ang": 2.099, "bond_order": 0.47, "charge": -0.63, "hydrogen_bonds_accepted": 0, "angle_from_the_leaving_atom": 64}, {"atoms": "In2–O8", "group": "OH₂", "length_ang": 2.326, "bond_order": 0.26, "charge": -0.76, "hydrogen_bonds_accepted": 0, "angle_from_the_leaving_atom": 98}], "other_changing_bonds": [{"atoms": "P5–O7", "length_ang": 2.569, "bond_order": 0.36}, {"atoms": "O6–O7", "length_ang": 1.85, "bond_order": 0.59}]}, "the products' complex"], "barrier_at_25_C_kJ_per_mol": {"ωB97M-V": 132.3, "PBE0-D3(BJ)": 121.6, "r²SCAN-D4": 74.4, "LC-ωPBE-D3(BJ)": 164.7, "ωB97M-V in C-PCM": 135.5}}, "other_minima": [{"point": "intermediate 4", "what": "an intermediate with the bond whole, and a new group other than water on the metal", "molecules": "InH₈PO₅ + 4 H₂O", "free_energy_at_25_C_kJ_per_mol": {"ωB97M-V": -14.5, "PBE0-D3(BJ)": -18.8, "r²SCAN-D4": -25.0, "LC-ωPBE-D3(BJ)": -16.9, "ωB97M-V in C-PCM": -26.7}, "energy_without_thermal_terms_by_ωB97M-V_kJ_per_mol": -69.7, "centre": "In2", "centre's_charge": 1.32, "centre's_neighbours": [{"atoms": "In2–P5", "group": "PH₂, which leaves", "length_ang": 2.501, "bond_order": 0.93, "charge": -0.26}, {"atoms": "In2–O1", "group": "OH", "length_ang": 2.125, "bond_order": 0.44, "charge": -0.89, "hydrogen_bonds_accepted": 2, "angle_from_the_leaving_atom": 123}, {"atoms": "In2–O3", "group": "OH", "length_ang": 2.094, "bond_order": 0.51, "charge": -0.94, "hydrogen_bonds_accepted": 1, "angle_from_the_leaving_atom": 130}, {"atoms": "In2–O4", "group": "OH₂", "length_ang": 2.276, "bond_order": 0.29, "charge": -0.76, "hydrogen_bonds_accepted": 0, "angle_from_the_leaving_atom": 104}, {"atoms": "In2–O6", "group": "OH(O)", "length_ang": 2.658, "bond_order": 0.15, "charge": -0.42, "hydrogen_bonds_accepted": 0, "angle_from_the_leaving_atom": 90}], "imaginary_modes_counted_as_real_per_cm": ["21i"]}], "net_reaction": {"about": "That bond's reaction with the neutral reagent, between separate molecules in the continuum with no explicit water, each at 1 mol/L but for water, which is pure. The path's own products may differ from these, as by taking up water. Against eight measured equilibria, ωB97M-V's net reactions are 28 kJ/mol (109%) too favourable for the four in which HF replaces a borate's OH, and 6 (47%) off on average for the rest.", "smiles": "OO + [OH][In]([OH])(<-[OH2])[PH2] >> O + [OH][In]([OH])(<-[OH2])[O]P", "free_energy_at_25_C_kJ_per_mol": {"ωB97M-V": -296.6, "PBE0-D3(BJ)": -282.3, "r²SCAN-D4": -287.9, "LC-ωPBE-D3(BJ)": -300.1, "CCSD(T)": -305.8, "ωB97M-V in C-PCM": -290.0}, "energy_without_thermal_terms_by_ωB97M-V_kJ_per_mol": -312.1}, "other_saddles_or_held_points": {"about": "These are the structures' own B3LYP-D4 energies, with no thermal terms, above the reactants' complex. None is on the paths above.", "list": [{"between": ["the reactants' complex", "intermediate 4"], "is_a_saddle": true, "energy_kJ_per_mol": 48.6, "changing_bonds_ang": ["In–O 3.18"]}]}, "starts_in_the_search": 9616, "doubts": ["Some of these results are doubtful; see the notes after them."], "series": ["In(OH)₂(H₂O) bound to an element of group V, in which what changes is the group that leaves", "M(OH)₂(H₂O)–PH₂, in which what changes is the element M", "In(OH)₂(H₂O)–PH₂ with each etchant"], "structures_ang": {"the separate cluster": ["O -0.096 2.036 -0.997", "In -0.152 0.070 -0.342", "O -2.199 -0.235 -0.430", "O -0.206 0.541 1.936", "P 1.709 -1.598 -0.503", "H 0.818 2.290 -1.194", "H -2.398 -1.174 -0.298", "H -0.864 1.218 2.169", "H 0.638 0.872 2.288", "H 0.824 -2.685 -0.745", "H 1.926 -1.335 -1.884"], "the reactants' complex": ["O 1.772 -0.602 0.124", "In -0.074 -1.031 -0.817", "O -1.610 0.056 0.160", "O 0.231 0.996 -1.972", "P -0.450 -2.615 -2.724", "O 1.251 2.525 0.071", "O 2.479 1.871 0.459", "O -2.459 1.592 -1.851", "O -0.474 -2.544 1.027", "O 0.923 -0.845 2.678", "O -0.418 1.576 1.931", "H 2.469 -1.183 -0.217", "H -2.229 -0.555 0.588", "H 0.630 1.615 -1.308", "H -0.680 1.349 -2.120", "H 0.726 -2.197 -3.407", "H 0.198 -3.697 -2.064", "H 0.623 2.288 0.815", "H 2.263 0.891 0.294", "H -2.290 1.047 -1.031", "H -2.669 2.482 -1.531", "H 0.039 -3.363 0.939", "H -0.060 -2.055 1.784", "H 1.409 -0.766 1.815", "H 0.402 -0.016 2.696", "H -0.958 1.015 1.288", "H -1.046 2.166 2.374"], "saddle 1": ["O -1.006 0.871 -2.749", "In -0.308 0.628 -0.793", "O 1.740 1.051 -0.666", "O 0.336 -1.589 -1.344", "P -1.535 -0.260 1.226", "O -0.808 -3.480 3.606", "O -1.133 -2.087 2.602", "O 1.150 -2.454 1.079", "O -1.165 3.479 -3.066", "O 2.662 -0.273 1.428", "O -0.746 2.932 -0.464", "H -0.538 0.273 -3.350", "H 1.873 2.008 -0.591", "H 0.681 -2.018 -0.515", "H 1.065 -1.622 -1.983", "H -1.753 0.912 1.989", "H -2.853 -0.405 0.732", "H -1.592 -3.989 3.342", "H -0.310 -2.234 2.064", "H 1.666 -3.262 1.220", "H 1.762 -1.691 1.280", "H -0.379 3.840 -3.504", "H -1.067 2.481 -3.113", "H 2.330 0.286 0.658", "H 2.410 0.216 2.226", "H -1.555 3.072 0.055", "H -0.929 3.316 -1.366"], "intermediate 1": ["O -1.373 1.547 0.177", "In -0.151 0.828 -1.359", "O -0.400 1.906 -3.106", "O -2.024 -0.461 -1.898", "P 1.343 -1.243 -1.167", "O 0.879 -2.311 -0.163", "O -1.876 -2.296 0.024", "O 1.602 2.177 -0.581", "O 0.724 -1.051 2.300", "O -1.916 -0.306 1.935", "O 2.189 1.180 1.808", "H -0.917 2.274 0.627", "H 0.452 2.274 -3.386", "H -1.945 -0.880 -2.770", "H -2.049 -1.213 -1.232", "H 2.666 -0.827 -0.890", "H 1.514 -1.801 -2.456", "H 0.804 -1.582 1.472", "H -0.896 -2.409 -0.018", "H 1.854 1.840 0.329", "H 1.337 3.103 -0.461", "H -0.222 -0.777 2.310", "H -1.759 0.460 1.293", "H -2.608 -0.022 2.550", "H -2.008 -1.678 0.780", "H 3.117 0.915 1.892", "H 1.662 0.354 1.991"], "saddle 2": ["O 0.362 0.767 2.819", "In -0.022 -0.007 0.601", "O 1.000 1.793 0.059", "O -1.890 1.021 0.507", "P 0.060 -1.161 -1.799", "O 0.231 2.134 -2.338", "O 0.288 -0.184 -3.019", "O 2.176 -0.863 0.950", "O -2.346 2.359 -1.689", "O -0.664 -1.765 1.636", "O 1.365 -3.396 1.390", "H -0.211 0.312 3.457", "H 1.958 1.659 0.112", "H 2.067 -1.837 1.120", "H -2.614 0.419 0.735", "H 1.039 -2.177 -1.897", "H -1.086 -1.940 -2.087", "H 0.612 2.065 -1.371", "H 0.263 0.984 -2.714", "H -2.223 1.852 -0.819", "H 0.156 1.711 2.918", "H -0.740 2.324 -2.189", "H 1.307 -3.884 0.555", "H 2.585 -0.499 1.751", "H -1.520 -2.045 1.280", "H 0.495 -2.886 1.465", "H -2.649 3.244 -1.434"], "intermediate 2": ["O -0.113 -0.233 -2.141", "In 0.228 0.683 -0.296", "O 1.174 2.530 -0.045", "O -0.115 -0.605 1.348", "P -2.287 1.690 -0.283", "O -2.480 -1.634 0.634", "O -3.454 0.667 0.136", "O 3.654 1.982 0.677", "O -1.713 -2.334 -1.895", "O 2.387 -0.173 -0.439", "O 1.888 -2.341 1.138", "H 0.731 -0.536 -2.509", "H 0.587 3.161 0.398", "H -0.174 -0.094 2.170", "H -1.598 -1.329 0.991", "H -2.721 2.247 -1.505", "H -2.477 2.809 0.557", "H -3.100 -0.284 0.345", "H 1.107 -1.758 1.360", "H -2.417 -2.237 -2.554", "H 3.739 1.927 1.640", "H -2.264 -1.975 -0.272", "H -1.110 -1.543 -2.033", "H 2.404 -1.001 0.106", "H 2.998 0.467 0.005", "H 2.399 -2.414 1.958", "H 2.729 2.328 0.510"], "saddle 3": ["O 2.170 -0.428 0.416", "In 0.117 -0.254 0.692", "O -0.233 -0.774 2.686", "O -0.116 -2.446 -0.049", "P 0.286 0.141 -2.777", "O -1.367 0.109 -2.777", "O 2.834 2.039 -0.298", "O -1.741 0.178 -0.202", "O -0.661 -3.376 2.399", "O 0.432 1.977 0.944", "O -1.878 2.845 -0.174", "H -0.515 -2.416 2.654", "H -0.991 -0.278 3.033", "H -0.334 -2.974 0.771", "H -0.880 -2.543 -0.641", "H 0.560 -0.835 -3.774", "H 0.532 1.239 -3.648", "H 0.051 -3.873 2.831", "H 3.577 2.350 0.240", "H 2.731 1.067 -0.079", "H -2.417 -0.434 0.126", "H 2.350 -1.128 -0.230", "H -0.310 2.472 0.508", "H 1.276 2.225 0.485", "H -1.651 0.106 -1.808", "H -1.999 1.859 -0.235", "H -1.824 3.151 -1.092"], "the products' complex": ["O 0.447 1.280 -0.351", "In 1.445 -0.936 -1.373", "O 2.063 -1.238 1.140", "O -0.795 1.030 -3.690", "P -1.102 -2.783 0.580", "O -0.746 -2.065 -0.715", "O -1.959 0.331 -1.287", "O -0.873 -0.016 3.041", "O 1.365 1.257 2.217", "O -0.328 -2.384 1.826", "O 0.876 2.907 -2.527", "H 0.726 1.979 -0.987", "H 1.248 -1.699 1.458", "H 2.003 -0.346 1.545", "H -0.241 0.275 -3.944", "H -2.481 -2.612 0.821", "H -0.953 -4.170 0.382", "H 0.318 2.263 -3.030", "H -1.680 -0.603 -1.136", "H 1.741 1.904 2.832", "H 0.555 0.882 2.653", "H -1.004 -0.192 3.984", "H 0.836 1.475 0.532", "H -0.711 -0.904 2.628", "H -1.266 0.727 -2.872", "H 1.762 2.824 -2.910", "H -1.246 0.819 -0.817"], "saddle 4": ["O -1.288 1.243 -2.608", "In -0.263 0.648 -0.892", "O 1.821 0.625 -1.100", "O -0.210 -1.536 -1.765", "P -0.930 -0.148 1.404", "O 1.608 -2.911 3.043", "O 0.503 -1.703 2.408", "O -0.136 2.959 -0.381", "O 2.592 -0.431 1.236", "O 0.009 -3.335 0.207", "O -2.023 3.731 -2.141", "H -1.908 0.552 -2.888", "H 2.157 1.530 -1.180", "H -1.026 -1.748 -2.247", "H -0.126 -2.234 -1.053", "H -1.455 0.995 2.056", "H -2.142 -0.843 1.196", "H 1.290 -2.861 3.959", "H 1.258 -1.172 2.013", "H -0.851 3.410 -0.908", "H -0.344 3.129 0.552", "H 2.967 0.281 1.775", "H 2.336 0.002 0.367", "H 0.193 -2.814 1.025", "H 0.776 -3.919 0.104", "H -2.918 3.777 -1.774", "H -1.891 2.773 -2.408"], "saddle 5": ["O -2.110 -1.667 -0.671", "In -1.091 0.203 -0.790", "O 0.519 1.589 0.121", "O -2.175 0.640 1.258", "P -2.194 1.972 -2.230", "O -0.470 -2.477 1.106", "O 0.223 -1.220 0.953", "O 0.464 -0.685 -2.110", "O 3.047 0.940 -0.538", "O 2.169 -1.543 -0.621", "O 0.077 0.764 2.760", "H -2.002 -2.132 -1.515", "H 0.500 1.528 1.100", "H -2.675 1.470 1.190", "H -1.510 0.785 1.976", "H -3.459 1.320 -2.248", "H -2.525 2.800 -1.122", "H 1.461 1.374 -0.136", "H -1.201 -2.342 0.405", "H 1.318 -1.137 -1.482", "H 0.856 -0.008 -2.683", "H 2.897 -0.049 -0.549", "H 3.654 1.104 0.198", "H 2.540 -2.403 -0.860", "H 1.065 -1.461 0.399", "H 0.333 0.761 3.694", "H 0.286 -0.125 2.392"], "intermediate 3": ["O -1.453 -0.876 -1.189", "In -1.135 -0.309 0.932", "O -0.114 -2.078 1.392", "O -1.212 1.220 -2.796", "P -3.146 0.710 1.998", "O 0.605 0.850 0.426", "O 1.318 1.250 1.629", "O 2.267 -1.217 2.236", "O 2.333 -0.422 -1.187", "O -0.224 2.965 -0.957", "O 0.624 -2.613 -1.208", "H -0.731 -1.527 -1.408", "H -0.621 -2.655 1.983", "H 2.364 0.070 -2.021", "H -2.062 1.521 -3.150", "H -2.766 2.017 1.582", "H -2.501 0.817 3.262", "H 0.110 2.230 -0.369", "H 1.767 0.400 1.891", "H 1.406 -1.633 1.945", "H 2.920 -1.506 1.581", "H 1.711 0.094 -0.603", "H -1.370 -0.104 -1.826", "H -0.919 3.403 -0.442", "H -0.912 1.938 -2.178", "H 1.316 -1.914 -1.284", "H 0.425 -2.632 -0.241"], "saddle 6": ["O 0.348 0.435 -1.485", "In -0.950 -0.253 0.281", "O -2.657 0.399 -0.728", "O -0.990 -2.274 -0.922", "P -1.608 -1.353 2.615", "O 2.358 -0.866 0.747", "O 0.642 -1.003 1.425", "O -0.542 1.904 1.050", "O -2.361 3.042 -0.616", "O 2.062 1.700 0.241", "O 1.629 -2.016 -1.499", "H 1.027 1.037 -1.097", "H -3.452 0.097 -0.262", "H -0.057 -2.392 -1.237", "H -1.534 -2.210 -1.724", "H -0.817 -0.764 3.628", "H -1.031 -2.643 2.673", "H 2.026 -1.702 -0.630", "H 2.798 -1.278 1.505", "H 0.410 2.069 0.853", "H -1.070 2.510 0.469", "H -2.040 3.353 -1.476", "H -2.571 2.071 -0.747", "H 2.883 2.207 0.163", "H 2.312 0.771 0.527", "H 2.324 -2.482 -1.984", "H 0.860 -0.358 -1.770"], "intermediate 4": ["O 1.094 0.381 -0.982", "In -0.475 -0.895 -0.327", "O -1.819 0.437 0.569", "O 0.531 -1.296 1.675", "P -0.875 -3.177 -1.267", "O -1.312 0.180 -2.609", "O -0.147 0.778 -3.221", "O 1.062 2.530 0.590", "O 0.798 1.091 2.882", "O 2.980 -2.331 1.125", "O -2.442 2.174 -1.283", "H 1.944 -0.083 -1.000", "H -1.393 0.823 1.350", "H 1.438 -1.669 1.522", "H 0.652 -0.437 2.169", "H -2.211 -2.876 -1.650", "H -1.250 -3.725 -0.009", "H -1.808 0.975 -2.247", "H 0.509 0.704 -2.455", "H 0.255 3.010 0.349", "H 1.091 1.745 -0.032", "H 0.851 1.694 2.094", "H -0.008 1.353 3.353", "H 2.922 -3.283 0.947", "H 3.289 -1.947 0.288", "H -3.404 2.260 -1.345", "H -2.268 1.583 -0.484"]}, "notes_on_the_results": {"doubts": ["The structures' own method gives a barrier 31 kJ/mol lower, so ωB97M-V's own saddle may lie elsewhere."]}, "run_times": ["search by a learned potential (OrbMol-v2) plus a model of solvation, 2 runs (27 atoms): 413 to 667 s each on 32 vCPUs (AMD EPYC).", "convergence of saddles, with the descents to their ends, by B3LYP-D4 in C-PCM water, in PySCF, 14 runs (27 atoms): 476 to 1,132 s each on 8 vCPUs (AMD EPYC, Intel Xeon).", "relaxation of the lowest candidates by B3LYP-D4 in C-PCM water, in PySCF, 11 runs (27 atoms): 158 to 554 s each on 8 vCPUs (AMD EPYC, Intel Xeon).", "vibrations by B3LYP-D4 in C-PCM water, in PySCF, 17 runs (27 atoms): 911 to 1,720 s each on 16 vCPUs (AMD EPYC, Intel Xeon).", "def2-TZVPD single points in PySCF, in four functionals in SMD water, and in ωB97M-V also in C-PCM and a vacuum, 29 runs (3 to 27 atoms): 18 to 1,449 s each on 4 vCPUs (AMD EPYC, Intel Xeon).", "search by a learned potential (OrbMol-v2) plus a model of solvation, 6 runs (11 to 27 atoms): 74 to 2,001 s each on 16 vCPUs (AMD EPYC, Intel Xeon).", "relaxation of the lowest candidates by B3LYP-D4 in C-PCM water, in PySCF, 5 runs (3 to 16 atoms): 17 to 173 s each on 4 vCPUs (AMD EPYC).", "vibrations by B3LYP-D4 in C-PCM water, in PySCF, 5 runs (3 to 16 atoms): 7 to 370 s each on 4 vCPUs (AMD EPYC).", "search by a learned potential (OrbMol-v2) plus a model of solvation, 2 runs (3 to 4 atoms): 10 to 60 s each on 4 vCPUs (AMD EPYC)."]}